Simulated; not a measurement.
{"fragment": "Al(CH3)3", "formula": "AlC3H9", "covered_by": "hfac*, 2 in the cell, or 1.3 a nm²", "abbreviations": {"hfac": "hexafluoroacetylacetonate, C5HO2F6"}, "face": "Rh(111)", "about": "Part of a network of reactions for the thermal atomic layer deposition of Rh on itself. The slab was cut from the crystal at rev-vdW-DF2's lattice (a = 3.811 Å), and is 6.6 Å thick, with its lowest 50% of atoms held. In rev-vdW-DF2's tests of this slab with Cl, CO and an adatom, a finer k-mesh than the energies' moved an energy of adsorption by up to 0.01 eV (0.6%), a wider cell (where the site was the same) by 0.04 eV (2.1%), and more held layers by 0.06 eV (3.0%), where the percentages are of those energies' mean size. The clean slab has no moment in rev-vdW-DF2, but r²SCAN+rVV10 has a magnetic state that is 3 meV an atom lower, which isn't used.", "method": "Plane-wave PAW DFT in our DFT code. rev-vdW-DF2 made the structures and vibrations, from starts that learned potentials proposed, and r²SCAN+rVV10, optB88-vdW and RPBE are single points on those structures. optB88-vdW is close kin to rev-vdW-DF2, so their agreement shows little. RPBE has no dispersion, so it binds large fragments too weakly, to the slab and to each other. A star marks what is adsorbed. Energies are electronic, with no zero-point energy unless they say so. PET-MAD ran with D3 dispersion. The slab is Rh100, with its lowest 50 atoms held, in a cell of 1.57 nm² by 27.5 Å, with a dipole correction. Its k-mesh is 2×2 shifted for structures and 3×3 for energies, which are extrapolated from a Gaussian smearing of 0.2 eV. Each energy had a search for lower electronic states. rev-vdW-DF2's also tested for a magnet, and the other methods have spin only where it found one. In a bond or a structure the slab's atoms are marked (s) and the layer's (l), and z is from the slab's highest atom under the layer alone. Atoms count as bonded within 1.22 times the sum of their covalent radii plus 0.1 Å, and hollows of different stacking aren't told apart. Wavenumbers are with the slab held still, so by the reduced mass the stretch of a bond to one of its atoms is too low, by up to about half where that atom is much the lighter. The layer is held still too, so the stretch of a heavy atom's bond to one of its light atoms can be several times too low. The layer's copies are spectators, and whatever the equation names is added to them. Every structure has that same count, which stay whole on the slab but are arranged anew, and its energy is taken against the layer alone, as its own search arranged it, which needn't be the lowest way. What is added can squeeze the spectators into the rest of a small cell, which can cost more than on a wide face at this coverage. Only a metal atom that is added, bare or in a complex, may bond to spectators, and not if one of its ligands is their like. Any other bond to one counts as another species, and so as another step. Whether such a layer would form, or last at a process's temperature, isn't tested here.", "the_layer_alone_in_rev-vdW-DF2": {"copies_by_their_bonds": {"C to 1 Rh (×3); O to 1 Rh; O to 2 Rh": 2}}, "known_errors": ["Against 9 binding energies of H, O and small molecules on Ru, Rh and Ir, derived from measurements, the mean absolute error was 0.33 eV (29% of the mean size) in rev-vdW-DF2, 0.49 (43%) in r²SCAN+rVV10, 0.33 (29%) in optB88-vdW and 0.29 (25%) in RPBE. In rev-vdW-DF2, all of them were too strong. RPBE's error is mostly that of NH₃ and two alkanes, which it binds too weakly or not at all. In rev-vdW-DF2, 7 differences between them of over 0.2 eV (0.61 on average) were 25% off, and 100% had the right sign. So rev-vdW-DF2 missed our pass mark (0.2 eV and 25%, with differences under 50% off and 85% right in sign). Trends between faces are barely tested. No measured case had a halogen, a precursor or a large ligand, or was on Mo or a compound.", "In all 26 whole reactions that were checked against tabulated enthalpies (of metal halides, carbonyls and RuO₄), all four methods put the way from the gaseous precursor to the film too far uphill, by a mean 1.6 to 1.9 eV a molecule (47% to 57% of the mean size). Their spread doesn't show this error, and how it's shared among the steps is unknown.", "That check is of clean faces. Among spectators only two values were checked, water's binding among O on Ru and CO's barrier to burning among O on Rh (with 0.44 of a layer, against the measured 0.5), and the mean absolute error was 0.18 eV (20% of the mean size) in rev-vdW-DF2, 0.33 (37%) in r²SCAN+rVV10, 0.18 (21%) in optB88-vdW and 0.27 (30%) in RPBE. These are too few for a pass.", "A lower arrangement may exist. A fragment that is no step's reactant has seldom had such a start.", "Of 161 random states and tops on covered faces, a search twice as long from another seed found one lower by over 0.1 eV for 29 (18%), by 1.12 eV at most, and only a higher one for 25. It found one for 1 of the 2 that had none.", "In 14 random cases with no spin in the narrower cells, VASP's r²SCAN+rVV10 gave the saddles' heights over their two ends within 0.008 eV of this program's on average (1.0% of their mean size), and 0.04 eV at worst."], "search": "The learned potential PET-MAD relaxed 56 starts, and then 32 changes to the lowest. The starts brought the free molecule down onto the layer or into a hole in it, or took its poses from the clean face, so a lower form may lie behind a barrier. Some were set aside, as it broke up (1 start). Another learned potential relaxed the lowest again. DFT relaxed 5 of the proposed structures.", "reaction": "Al(CH3)3(g) → Al(CH3)3*", "its_energy_eV": {"covered": {"rev-vdW-DF2": -2.39, "r²SCAN+rVV10": -2.8, "optB88-vdW": -2.38, "RPBE": -0.79, "range": "2.01 eV, 96% of their mean size (0.42 eV without RPBE)", "signs": "agree"}, "clean": {"rev-vdW-DF2": -2.23, "r²SCAN+rVV10": -2.65, "optB88-vdW": -2.16, "RPBE": -0.86}}, "rise_from_the_clean_face_eV": {"rev-vdW-DF2": -0.17, "r²SCAN+rVV10": -0.15, "optB88-vdW": -0.22, "RPBE": 0.07, "range": "0.29 eV, 190% of their mean size (0.07 eV without RPBE)", "signs": "differ, but only by RPBE's"}, "entrance": "PET-MAD pressed the molecule through the layer onto the slab and lifted it off in several ways, and DFT relaxed only the highest point of the lowest one or two, with the height of its centre held and springs that keep its bonds from stretching far, which can raise it. A point whose layer then moved by over 0.8 Å is passed over, so the easiest way in may be lower. It lay 2.2 Å from the slab, and at -0.78 eV against the free molecule in rev-vdW-DF2. So no clear barrier over the gas was seen, but the potential may hide one further in. The layer moved by up to 0.7 Å in that relaxation, so a point further in may lie higher.", "in_rev-vdW-DF2": {"bonded": "Al to 3 Rh; C to 1 Rh (×2)", "bonded_on_the_clean_face": "Al to 3 Rh; C to 1 Rh (×2)", "bonds_to_the_slab_Å": {"Al1–Rh(s)": [2.47, 2.48, 2.52], "C6–Rh(s)": [2.16], "C10–Rh(s)": [2.15]}, "own_bonds_Å": {"Al1–C2": 1.96, "Al1–C6": 2.31, "Al1–C10": 2.34}, "bader_charge_e": 0.93, "bader_charges_e": {"Al1": 2.14, "C2": -0.71, "C6": -0.38, "C10": -0.36}, "work_function_eV": {"the_layer_alone": 5.93, "with_it": 5.52}, "wavenumbers_cm-1": "55 81 93 130 143 148 172 188 229 238 268 287 412 415 626 635 637 666 672 712 728 1175 1201 1220 1346 1360 1375 1393 1396 1409 2815 2844 2902 2924 2940 2997 3009 3016 3033", "to_the_nearest_spectators_Å": ["H7–F(l) 2.36", "H13–F(l) 2.52"], "structure_Å": "Al1 0.00 0.00 1.79; C2 0.64 -0.57 3.55; H3 -0.16 -0.53 4.30; H4 1.46 0.08 3.89; H5 1.02 -1.60 3.50; C6 -0.20 2.29 2.07; H7 -0.79 3.22 2.02; H8 0.80 2.52 2.47; H9 -0.75 1.72 2.85; C10 -2.22 -0.70 1.97; H11 -2.11 0.19 2.62; H12 -1.92 -1.61 2.51; H13 -3.33 -0.77 1.88; Rh(s) -1.53 -0.64 -0.06; Rh(s) 1.25 -0.65 -0.25; Rh(s) -0.12 1.75 -0.02; F(l) -0.80 5.34 3.04; F(l) -4.96 0.70 3.12"}, "notes": ["Some of the clean face's values are from a cell of another width."], "doubts": ["Some of these results are doubtful; see the notes after them."], "notes_on_the_results": {"doubts": ["In rev-vdW-DF2 2 of 5 starts of Al(CH3)3* didn't stay as they were. The lowest of those became Al(CH3)2* + CH3*, 0.04 eV below the given state, which may be short-lived."]}, "run_times": ["a search for a fragment's layers with the learned potential PET-MAD (184 atoms): 4,902 s on 16 vCPUs (AMD EPYC).", "anneals by molecular dynamics, and relaxations with a learned potential, and not DFT (128 atoms): 99 s on one shared H100.", "relaxations with a learned potential, and not DFT, 2 runs (128 to 141 atoms): 2 s each on one shared H100.", "rev-vdW-DF2 relaxation of a slab in our DFT code, 9 runs (128 to 141 atoms): 282 to 3,148 s each on 16 vCPUs (AMD EPYC, Intel Xeon).", "rev-vdW-DF2 single point on a slab in our DFT code, with a search for lower electronic states, 3 runs (128 atoms): 74 to 1,895 s each on 16 vCPUs (AMD EPYC, Intel Xeon).", "a search for a fragment's poses with the learned potential PET-MAD (113 atoms): 1,827 s on 16 vCPUs (AMD EPYC).", "a search for a fragment's poses among spectators with the learned potential PET-MAD (141 atoms): 1,491 s on 16 vCPUs (AMD EPYC).", "r²SCAN+rVV10 single point on a slab in our DFT code, with a search for lower electronic states, 4 runs (128 to 141 atoms): 503 to 1,221 s each on 16 vCPUs (AMD EPYC, Intel Xeon).", "optB88-vdW single point on a slab in our DFT code, with a search for lower electronic states, 4 runs (128 to 141 atoms): 153 to 394 s each on 16 vCPUs (AMD EPYC, Intel Xeon).", "RPBE single point on a slab in our DFT code, with a search for lower electronic states, 4 runs (128 to 141 atoms): 176 to 206 s each on 16 vCPUs (AMD EPYC, Intel Xeon).", "a run of our DFT code that needed more memory, 3 runs (128 to 141 atoms): 403 to 788 s each on 16 vCPUs (AMD EPYC, Intel Xeon).", "rev-vdW-DF2 single point on a slab in our DFT code, with a search for lower electronic states, 3 runs (128 to 141 atoms): 674 to 1,694 s each on 32 vCPUs (AMD EPYC, Intel Xeon).", "rev-vdW-DF2 force constants of an adsorbate by finite differences in our DFT code, 3 runs (141 atoms): 1,070 to 1,304 s each on 16 vCPUs (AMD EPYC).", "rev-vdW-DF2 relaxation with a molecule's height held in our DFT code, with the learned potential PET-MAD choosing the steps, 2 runs (141 atoms): 432 to 1,739 s each on 16 vCPUs (AMD EPYC, Intel Xeon)."]}